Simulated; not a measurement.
{"formula": "Al2BiP", "space_group": "I-42d", "property": "quasiparticle band gap", "method": {"name": "G₀W₀ from r²SCAN, without phonons or spin–orbit coupling, but for the values that name the coupling", "program": "dft", "known_error": "In our tests on nine simple compounds of Tl, Pb or Bi, G₀W₀ from r²SCAN was 0.3 eV too wide on average with spin–orbit coupling."}, "notes": ["For the gap with spin–orbit coupling, each band edge is moved as the coupling moves it in r²SCAN.", "The DFT code gives the quasiparticle levels, and our own scripts extrapolate them in plane waves and k-points and interpolate them onto a denser mesh of k-points.", "Coordinates of k are in the reciprocal axes of the conventional cell."], "caution": "Some of these results are doubtful; see the notes after them.", "values": {"band_gap_eV": 1.67, "gap_type": "direct, or nearly so", "valence_top_at": "Γ", "conduction_bottom_at": "Γ", "least_direct_gap_eV": 1.67, "numerical_error_eV": 0.06, "quasiparticle_weight_at_valence_top": 0.78, "quasiparticle_weight_at_conduction_bottom": 0.79, "gap_between_the_same_states_in_r²SCAN_eV": 1.19, "gap_between_the_same_states_with_bare_exchange_eV": 5.8, "band_gap_with_spin_orbit_eV": 1.41, "gap_type_with_spin_orbit": "direct", "least_direct_gap_with_spin_orbit_eV": 1.41}, "structure": {"cell": {"a": 5.901, "c": 11.65}, "sites": [["Al", "8d", 0.297, 0.25, 0.125], ["Bi", "4a", 0, 0, 0], ["P", "4b", 0, 0, 0.5]], "relaxed_in": "r²SCAN+rVV10", "starting_structure": "a calculated one from the Alexandria database"}, "ground_state": {"method": "r²SCAN+rVV10", "program": "dft", "energy_above_hull_meV_per_atom": 66, "band_gap_eV": 1.15, "band_gap_with_spin_orbit_eV": 0.89, "magnetic_order": "none"}, "notes_on_the_results": {"notes": ["G₀W₀ starts from r²SCAN without rVV10, whose gap on this structure is 1.19 eV.", "Other k-points, in another valley or along a flat band, lie so near an edge in energy that whether the gap is direct is too close to tell. Taken at face value, the conduction band is 0.04 eV higher at a point near k = (0, 0, 0.93) than at Γ.", "On 64 k-points, with the screening and the empty bands cut off at 100 eV, G₀W₀'s gap is an unconverged 1.51 eV. Extrapolating the mesh, from 32 and 64 points, changes that by +0.02 eV. Extrapolating the basis, by runs with harder PAW files and cutoffs of up to 260 eV on a coarser mesh, and by a remainder that is fitted to higher cutoffs in small cells, changes it by +0.14 eV. The numerical error is about ±0.06 eV, mostly from the basis."]}, "run_times": {"this_property": ["G₀W₀@r²SCAN quasiparticle energies with their ground state, 6 runs (8 atoms): from 6 s (4 k-points, 487 bands, 100 eV screening cutoff) to 62 s (4 k-points, 1,981 bands, 260 eV screening cutoff) on 4 vCPUs (AMD EPYC), summing to 3.0 min.", "r²SCAN+rVV10 single point with band energies, 2 runs (8 atoms, 75 k-points): 8 s (bands at 10 k-points) and 8 s (bands at 1 k-point) on 4 vCPUs (Intel Xeon).", "r²SCAN single point, 2 runs (8 atoms): 5 s (75 k-points) and 8 s (200 k-points) on 4 vCPUs (AMD EPYC).", "r²SCAN single point with band energies, 3 runs (8 atoms, 75 k-points): from 6 s (bands at 6 k-points) to 9 s (bands at 21 k-points) on 4 vCPUs (AMD EPYC), summing to 24 s.", "r²SCAN+SOC single point with band energies (8 atoms, 75 k-points, with a search for the band edges over many further k-points): 56 s on 4 vCPUs (Intel Xeon Platinum 8175M).", "r²SCAN single point with band energies (8 atoms, 75 k-points, bands at 1 k-point): 6 s on 4 vCPUs (Intel Xeon 6975P-C).", "Together these used 20 vCPU-minutes."]}}